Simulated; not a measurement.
{"step": "Ir(acac)3* + O* → Ir(CH3C(O)CC(CH3)O)(acac)2* + OH*", "covered_by": "O*, 10 in the cell, or 5.5 a nm²", "abbreviations": {"acac": "acetylacetonate, C5H7O2"}, "face": "Ir(211)", "about": "Part of a network of reactions for the thermal atomic layer deposition of Ir on itself. The slab was cut from the crystal at rev-vdW-DF2's lattice (a = 3.859 Å), and is 8.5 Å thick, with its lowest 50% of atoms held. It has (111) terraces three atoms wide, between (100) steps. In rev-vdW-DF2's tests of this slab with Cl, CO and an adatom, a finer k-mesh than the energies' moved an energy of adsorption by up to 0.008 eV (0.4%), a wider cell (where the site was the same) by 0.009 eV (0.5%), and more held layers by 0.02 eV (1.2%), where the percentages are of those energies' mean size.", "method": "Plane-wave PAW DFT in our DFT code. rev-vdW-DF2 made the structures and vibrations, from starts that learned potentials proposed, and r²SCAN+rVV10, optB88-vdW and RPBE are single points on those structures. optB88-vdW is close kin to rev-vdW-DF2, so their agreement shows little. RPBE has no dispersion, so it binds large fragments too weakly, to the slab and to each other. A star marks what is adsorbed. Energies are electronic, with no zero-point energy unless they say so. PET-MAD ran with D3 dispersion. The slab is Ir120, with its lowest 60 atoms held, in a cell of 1.82 nm² by 30 Å, with a dipole correction. Its k-mesh is 2×2 shifted for structures and 2×2 shifted for energies, which are extrapolated from a Gaussian smearing of 0.2 eV. Each energy had a search for lower electronic states. rev-vdW-DF2's also tested for a magnet, and the other methods have spin only where it found one. In a bond or a structure the slab's atoms are marked (s) and the layer's (l), and z is from the slab's highest atom under the layer alone. Atoms count as bonded within 1.22 times the sum of their covalent radii plus 0.1 Å, and hollows of different stacking aren't told apart. Wavenumbers are with the slab held still, so by the reduced mass the stretch of a bond to one of its atoms is too low, by up to about half where that atom is much the lighter. The layer is held still too, so the stretch of a heavy atom's bond to one of its light atoms can be several times too low. The layer's copies are spectators, and whatever the equation names is added to them. Every structure has that same count, which stay whole on the slab but are arranged anew, and its energy is taken against the layer alone, as its own search arranged it, which needn't be the lowest way. What is added can squeeze the spectators into the rest of a small cell, which can cost more than on a wide face at this coverage. Only a metal atom that is added, bare or in a complex, may bond to spectators, and not if one of its ligands is their like. Any other bond to one counts as another species, and so as another step. Whether such a layer would form, or last at a process's temperature, isn't tested here. Each reactant and product is at its lowest found, in a cell of its own with the whole layer. But Ir(acac)3* was sought by landing the free molecule, so a lower form may lie behind a barrier. A path may pass through such a form, and the values still count from the given one.", "the_layer_alone_in_rev-vdW-DF2": {"copies_by_their_bonds": {"O to 2 Ir": 9, "O to 3 Ir": 1}}, "search": "The learned potential PET-MAD began 18 scans and 40 guesses with the bonds half made, tried tops in 64 further arrangements of the spectators, and refined the lowest. Another search began from a low pose of Ir(acac)3* that DFT had relaxed. DFT tried only the lowest few paths, and a lower one may exist. Moves between sites, of the spectators too, are taken to be faster than the step.", "known_errors": ["Against 15 barriers of small molecules on Ru, Rh, Ir and NiAl, derived from measurements (three are those of functionals that match molecular beams, one of them RPBE), the mean absolute error was 0.41 eV (46% of the mean size) in rev-vdW-DF2, 0.50 (55%) in r²SCAN+rVV10, 0.35 (39%) in optB88-vdW and 0.16 (18%) in RPBE. On average rev-vdW-DF2 put the 7 from the gas 0.56 eV (77%) too low, the 5 splittings on the surface 0.29 eV (31%) too low and the 3 recombinations 0.28 eV (22%) too high. In rev-vdW-DF2, 29 differences between them of over 0.2 eV (0.87 on average) were 58% off, and 86% had the right sign. So rev-vdW-DF2 missed our pass mark (0.2 eV and 25%, with differences under 50% off and 85% right in sign). RPBE met it. Trends between faces are barely tested. No measured case had a halogen, a precursor or a large ligand, or was on Mo or a silicide.", "In all 26 whole reactions that were checked against tabulated enthalpies (of metal halides, carbonyls and RuO₄), all four methods put the way from the gaseous precursor to the film too far uphill, by a mean 1.6 to 1.9 eV a molecule (47% to 57% of the mean size). Their spread doesn't show this error, and how it's shared among the steps is unknown.", "That check is of clean faces. Among spectators only two values were checked, water's binding among O on Ru and CO's barrier to burning among O on Rh (with 0.44 of a layer, against the measured 0.5), and the mean absolute error was 0.18 eV (20% of the mean size) in rev-vdW-DF2, 0.33 (37%) in r²SCAN+rVV10, 0.18 (21%) in optB88-vdW and 0.27 (30%) in RPBE. These are too few for a pass.", "A lower arrangement may exist. A fragment that is no step's reactant has seldom had such a start.", "Of 161 random states and tops on covered faces, a search twice as long from another seed found one lower by over 0.1 eV for 29 (18%), by 1.12 eV at most, and only a higher one for 25. It found one for 1 of the 2 that had none.", "In 14 random cases with no spin in the narrower cells, VASP's r²SCAN+rVV10 gave the saddles' heights over their two ends within 0.008 eV of this program's on average (1.0% of their mean size), and 0.04 eV at worst."], "outcome": "The top is a saddle that was converged on DFT's forces, with a negative curvature along its mode. DFT relaxations from its two sides gave the structures before and after it. Those could stop at 0.05 eV/Å, so either may be a shelf and no true minimum.", "top_above_the_reactants_eV": {"covered": {"rev-vdW-DF2": 0.98, "r²SCAN+rVV10": 1.03, "optB88-vdW": 1.01, "RPBE": 1.1, "range": "0.12 eV, 12% of their mean size (0.05 eV without RPBE)"}, "clean": {"rev-vdW-DF2": 1.22, "r²SCAN+rVV10": 1.34, "optB88-vdW": 1.24, "RPBE": 1.21}}, "rise_of_the_top_from_the_clean_face_eV": {"rev-vdW-DF2": 1.94, "r²SCAN+rVV10": 1.95, "optB88-vdW": 1.85, "RPBE": 2.66, "range": "0.81 eV, 39% of their mean size (0.10 eV without RPBE)", "signs": "agree"}, "rates": {"about": "By transition-state theory, at kT/h over the highest in free energy of the top and the two sides, with no tunnelling, diffusion or count of equivalent paths. Where two fragments meet, a constant is per site, and is to be multiplied by both coverages. The adsorbate's atoms vibrate harmonically on a rigid slab, with imaginary modes and those under 50 cm⁻¹ raised to that, which understates the entropy of what is loosely bound. They leave out the layer's own vibrations and the entropy of its arrangements. The products apart have no energy here, so no rise to them is counted.", "°C": [200, 300, 400], "forward": {"rev-vdW-DF2_zero_point_change_to_the_top_eV": -0.15, "rev-vdW-DF2_prefactor_over_the_top_at_300_°C_per_s": "1.8e+13", "log10_rate_constant_per_s": {"rev-vdW-DF2": [4.4, 6.0, 7.1], "r²SCAN+rVV10": [3.9, 5.6, 6.8], "optB88-vdW": [4.0, 5.7, 6.9], "RPBE": [3.1, 4.9, 6.2], "range": [1.3, 1.1, 0.9], "range_without_RPBE": [0.5, 0.4, 0.3]}}}, "in_rev-vdW-DF2": {"apart": {"Ir(acac)3*": "C to 1 Ir (×3); O to 1 Ir", "O*": "O to 2 Ir"}, "along_the_path": {"before": {"eV_against_the_top_on_the_structures_mesh": -0.53, "parting_C22–H23_Å": 1.1, "forming_H23–O44_Å": 1.94, "bonded": "C to 1 Ir (×3); O to 1 Ir (×2)"}, "top": {"eV_against_the_top_on_the_structures_mesh": 0.0, "parting_C22–H23_Å": 1.44, "forming_H23–O44_Å": 1.17, "bonded": "C to 1 Ir (×3); O to 1 Ir (×2)"}, "after": {"eV_against_the_top_on_the_structures_mesh": -0.15, "parting_C22–H23_Å": 2.02, "forming_H23–O44_Å": 0.99, "bonded": "C to 1 Ir (×3); O to 1 Ir (×2)"}}, "at_the_top": {"bonds_to_the_slab_Å": {"C8–Ir(s)": [2.26], "C20–Ir(s)": [2.16], "O21–Ir(s)": [2.13], "C22–Ir(s)": [2.07], "O44–Ir(s)": [1.85]}, "own_bonds_Å": {"C2–C6": 1.5, "Ir1–O7": 2.0, "C6–O7": 1.26, "C6–C8": 1.46, "C8–C10": 1.46, "C10–C11": 1.5, "Ir1–O15": 2.01, "C10–O15": 1.27, "C16–C20": 1.5, "Ir1–O21": 2.06, "C20–O21": 1.42, "C20–C22": 1.43, "C22–C24": 1.43, "C24–C25": 1.49, "Ir1–O29": 2.02, "C24–O29": 1.28, "C30–C34": 1.5, "Ir1–O35": 2.01, "C34–O35": 1.29, "C34–C36": 1.4, "C36–C38": 1.4, "C38–C39": 1.5, "Ir1–O43": 2.01, "C38–O43": 1.29, "H23–O44": 1.17}, "bader_charge_e": -0.24, "bader_charges_e": {"Ir1": 1.59, "C2": 0.0, "C6": 0.79, "O7": -1.04, "C8": -0.14, "C10": 0.79, "C11": 0.0, "O15": -1.05, "C16": 0.03, "C20": 0.39, "O21": -0.95, "C22": -0.28, "C24": 0.76, "C25": 0.02, "O29": -1.03, "C30": 0.02, "C34": 0.72, "O35": -1.06, "C36": -0.04, "C38": 0.72, "C39": 0.03, "O43": -1.04, "O44": -0.82}, "work_function_eV": {"the_layer_alone": 6.59, "with_it": 4.61}, "wavenumbers_cm-1": "1098i 21i 19 27 38 51 58 66 75 80 82 104 107 116 123 129 146 161 168 177 194 200 203 213 219 242 246 251 257 261 269 282 298 308 319 334 365 382 412 415 439 451 462 471 492 535 537 539 599 623 637 640 650 652 667 690 694 721 778 801 822 905 910 923 930 946 973 983 989 994 996 999 1005 1009 1016 1019 1022 1024 1064 1117 1153 1192 1207 1212 1247 1268 1335 1339 1339 1340 1350 1352 1369 1377 1394 1400 1400 1401 1411 1414 1421 1421 1422 1425 1426 1428 1443 1452 1485 1514 1523 1532 2924 2932 2939 2956 2959 2959 2990 2996 3000 3001 3011 3015 3027 3033 3047 3058 3059 3070 3085 3116", "to_the_nearest_spectators_Å": ["H3–O(l) 2.14", "H12–O(l) 2.22", "H18–O(l) 2.38"], "structure_Å": "Ir1 0.00 0.00 3.60; C2 -2.00 -3.57 2.57; H3 -1.73 -4.53 2.13; H4 -2.25 -3.73 3.64; H5 -2.91 -3.17 2.10; C6 -0.90 -2.56 2.54; O7 -1.24 -1.39 2.89; C8 0.47 -2.93 2.20; H9 0.62 -4.02 2.22; C10 1.64 -2.26 2.77; C11 3.01 -2.86 2.61; H12 2.98 -3.88 2.23; H13 3.58 -2.24 1.90; H14 3.54 -2.81 3.58; O15 1.61 -1.19 3.45; C16 1.73 2.95 2.01; H17 1.58 4.01 1.76; H18 2.57 2.55 1.44; H19 1.97 2.86 3.08; C20 0.48 2.16 1.74; O21 0.64 0.76 1.80; C22 -0.85 2.65 1.95; H23 -0.92 4.08 2.05; C24 -1.88 2.07 2.75; C25 -3.30 2.52 2.64; H26 -3.74 2.64 3.65; H27 -3.89 1.74 2.12; H28 -3.39 3.46 2.08; O29 -1.64 1.19 3.65; C30 2.18 2.63 6.17; H31 2.24 2.73 7.26; H32 3.18 2.45 5.77; H33 1.83 3.58 5.75; C34 1.26 1.52 5.76; O35 1.17 1.37 4.48; C36 0.58 0.76 6.72; H37 0.76 1.03 7.76; C38 -0.27 -0.33 6.49; C39 -0.89 -1.06 7.64; H40 -1.99 -1.04 7.54; H41 -0.59 -2.12 7.62; H42 -0.61 -0.63 8.61; O43 -0.60 -0.80 5.34; O44 -0.98 5.21 1.77; Ir(s) 0.54 -2.67 -0.04; Ir(s) -0.55 2.65 -0.10; Ir(s) 0.01 0.00 -0.09; Ir(s) -1.08 5.30 -0.07; O(l) -0.79 -5.76 0.65; O(l) 2.83 -5.11 0.38; O(l) 3.40 0.68 0.23"}}, "notes": ["Some of the clean face's values are from a cell of another width."], "run_times": ["a search for a fragment's layers with the learned potential PET-MAD (158 atoms): 4,424 s on 16 vCPUs (AMD EPYC).", "anneals by molecular dynamics, and relaxations with a learned potential, and not DFT (130 atoms): 106 s on one shared H100.", "relaxations with a learned potential, and not DFT (130 atoms): 1 s on one shared H100.", "rev-vdW-DF2 relaxation of a slab in our DFT code, 5 runs (130 atoms): 204 to 519 s each on 16 vCPUs (AMD EPYC, Intel Xeon).", "rev-vdW-DF2 single point on a slab in our DFT code, with a search for lower electronic states, 3 runs (130 atoms): 193 to 606 s each on 16 vCPUs (AMD EPYC, Intel Xeon).", "a search for a fragment's poses with the learned potential PET-MAD (163 atoms): 3,095 s on 16 vCPUs (AMD EPYC).", "a search for a step's saddles with the learned potential PET-MAD, 3 runs (164 to 174 atoms): 1,692 to 2,636 s each on 16 vCPUs (AMD EPYC, Intel Xeon).", "a search for a fragment's poses among spectators with the learned potential PET-MAD (173 atoms): 1,421 s on 16 vCPUs (AMD EPYC).", "rev-vdW-DF2 search for a saddle and its ends in our DFT code, with the learned potential PET-MAD choosing the steps, 2 runs (174 atoms): 2,866 to 3,739 s each on 16 vCPUs (AMD EPYC, Intel Xeon).", "r²SCAN+rVV10 single point on a slab in our DFT code, with a search for lower electronic states, 2 runs (130 to 174 atoms): 275 to 1,052 s each on 16 vCPUs (AMD EPYC, Intel Xeon).", "optB88-vdW single point on a slab in our DFT code, with a search for lower electronic states, 2 runs (130 to 174 atoms): 176 to 268 s each on 16 vCPUs (Intel Xeon).", "RPBE single point on a slab in our DFT code, with a search for lower electronic states, 2 runs (130 to 174 atoms): 110 to 205 s each on 16 vCPUs (AMD EPYC, Intel Xeon).", "a run of our DFT code that needed more memory (174 atoms): 717 s on 16 vCPUs (AMD EPYC).", "rev-vdW-DF2 single point on a slab in our DFT code, with a search for lower electronic states (174 atoms): 365 s on 32 vCPUs (AMD EPYC).", "rev-vdW-DF2 force constants of an adsorbate by finite differences in our DFT code, 8 runs (174 atoms): 1,599 to 6,473 s each on 16 vCPUs (AMD EPYC, Intel Xeon)."]}